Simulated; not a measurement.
{"formula": "MgCr2Pd9", "space_group": "P4/mmm", "property": "magnetocrystalline anisotropy and orbital moments", "method": {"name": "r²SCAN with spin–orbit coupling, in the projected form, by second variation, summed by tetrahedra", "program": "dft", "known_error": "On 20 ferromagnetic metals in our tests, given their measured structures and orders, it had the measured easy direction for 16 and the anisotropy constant within a factor of two for 10, but another order can reverse its sign. r²SCAN has no unique form for spins that can tilt. On 60 random magnets with small cells, in the DFT code but with smearing, older PAW data and coarser k-meshes, the spin–orbit part in its multicollinear form, which we trust less, differed from the projected form's by a median of 21%, and had the other sign for 6. In the projected form, second variation came within 10% of self-consistent runs for 56 of the 58 of those that had both."}, "notes": ["In the calculated order, spins are opposed in all of the Cr–Cr pairs at 3.90 Å and in none at 5.51 Å. The real crystal's pattern can be another.", "The anisotropy is for 0 K, and includes the dipolar energy. We haven't tested the orbital moments against measurements.", "The remaining notes are on the crystal's structure and ground state.", "r²SCAN can give a metal moments that are too large, or that the real one lacks, and can choose the wrong order."], "values": {"anisotropy_constant_MJ_per_m3": -0.35, "anisotropy_energy_meV_per_magnetic_atom": -0.19, "easy_plane_at_right_angles_to": "c", "direction_is_clear_of_the_k_point_error": true, "orbital_moments_μB": {"spins along c": {"Cr": 0.017}, "spins along a": {"Cr": 0.017}}}, "structure": {"cell": {"a": 3.9, "c": 11.746}, "sites": [["Mg", "1a", 0, 0, 0], ["Cr", "2g", 0, 0, 0.3341], ["Pd", "1c", 0.5, 0.5, 0], ["Pd", "2e", 0, 0.5, 0.5], ["Pd", "2h", 0.5, 0.5, 0.3349], ["Pd", "4i", 0, 0.5, 0.1699]], "relaxed_in": "r²SCAN", "starting_structure": "a calculated one from the Alexandria database"}, "ground_state": {"method": "r²SCAN", "program": "dft", "energy_above_hull_meV_per_atom": 0, "magnetic_order": "antiferromagnetic"}, "notes_on_the_results": {"notes": ["Spin–orbit coupling is added to the collinear state by second variation. In r²SCAN the spin moments within atomic spheres are Cr ±3.42 μB.", "The spins lie in the plane at right angles to c. Along c they cost 0.193 meV per magnetic atom more, so K = −0.347 MJ/m³, to within about 0.041 from the k-points and how they are summed.", "In meV per magnetic atom, the energy along a less that along c is made of −0.203 from spin–orbit coupling in second variation with smearing, −0.001 from removing the smearing and +0.011 from the dipolar fields between the atoms (without a sample's shape). Half the change in each element's spin–orbit energy is Mg +0.000, Cr −0.007, Pd −0.205. That splits what two elements cause together equally between them, and would add up to the first part if second order were exact.", "Orbital moments are means over a site's atoms, projected on orthogonalised (Löwdin) atomic orbitals, in second variation, and positive where parallel to the atom's spin.", "The dipolar part is summed over the spin density of the run without spin–orbit coupling. It leaves out each atom's field on itself, taking an atom to be all the points that lie nearest to it. With touching spheres as the atoms, it would be +0.010 meV per magnetic atom, in place of +0.011.", "In its projected form, r²SCAN sees the spin density only along the direction that is being tested, so a tilt of the spins away from that direction has no exchange field.", "The finest k-mesh has 1,176 points. The directions' energies are summed on it by tetrahedra, which have no smearing but converge more slowly with the k-mesh. The density, the spin and orbital moments and the elements' shares have a Gaussian smearing of 0.1 eV. The PAW data and the cutoff, of 528 eV, are the defaults of the DFT code."]}, "run_times": {"this_property": ["r²SCAN single point (24 atoms, 147 k-points, spin-polarised): 33 s on 8 vCPUs (Intel Xeon).", "NumPy and SciPy, dipolar sum over the spin density: 13 s on 8 vCPUs (Intel Xeon).", "r²SCAN single point with force-theorem magnetic anisotropy, continued from the converged state (24 atoms, 147 k-points, 1,176-point k-mesh for the non-self-consistent bands, spin-polarised): 6.5 min on 8 vCPUs (Intel Xeon).", "Together these used 59 vCPU-minutes."]}}